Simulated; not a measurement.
{"title": "First ligand exchange, on amorphous InGaZnO₄ with 6.9 OH per nm²: SiH(NMe₂)₃ binds at O–H and loses NMe₂ as HNMe₂", "sort": "first ligand exchange", "process": "Steps of this sort occur in a precursor's half-cycle of atomic layer deposition. These molecules and this surface are one of many combinations that were calculated for comparison, and need not be a working process.", "equation": "O–H* + SiH(NMe₂)₃ → O–SiH(NMe₂)₂* + HNMe₂", "notation": "A star marks what is bound to the surface. NMe₂ is dimethylamido.", "surface": "amorphous InGaZnO₄ with 6.9 OH per nm²", "molecules": ["SiH(NMe₂)₃, tris(dimethylamino)silane (3DMAS)", "HNMe₂, dimethylamine"], "series": [{"series": "on several surfaces: SiH(NMe₂)₃ binds at X–H and loses NMe₂ as HNMe₂", "what_changes": "the surface", "here": "amorphous InGaZnO₄ with 6.9 OH per nm²"}, {"series": "on amorphous InGaZnO₄ with 6.9 OH per nm²: SiHL₃ binds at O–H and loses L as HL", "what_changes": "the ligand L", "here": "NMe₂"}, {"series": "on amorphous InGaZnO₄ with 6.9 OH per nm²: a precursor of Si binds at O–H and loses NMe₂ as HNMe₂", "what_changes": "the rest of the precursor", "here": "SiH(NMe₂)₃"}, {"series": "on amorphous InGaZnO₄ with 6.9 OH per nm²: SiH(NMe₂)₃ loses one NMe₂ after another, the first as it arrives from the gas", "what_changes": "the number of ligands already lost", "here": 0}], "method": {"slab": "The slab was cut from a glass that the learned potential PET-MAD-S 1.6 quenched from the melt, and that r²SCAN+rVV10 relaxed to zero stress. Its lower part is held, and carries three split water molecules. That potential placed the water, and annealed the slab, and r²SCAN+rVV10 then chose among several forms. This is one patch of 1.2 nm² of one glass, whose sites differ from each other and from other patches'. For this record DFT relaxed all but the 49 held atoms of the slab's 105 (Ga₁₂In₁₂Zn₁₂H₁₄O₅₅), in a periodic cell of 10.83 by 10.76 Å at 88° (1.16 nm²) that is 30 Å high. Any DFT that went into making the slab beforehand, as for its lattice constants, was done in our DFT code, another plane-wave PAW code.", "dft": "Plane-wave PAW DFT in VASP 6.6.1, with a cutoff of 500 eV, the Γ point alone, Gaussian smearing of 0.01 eV and a dipole correction. Each gas is one molecule in a box, at the same cutoff. The PAW datasets are VASP's C_GW_new, Ga_d, H_GW, In_d, N_GW_new, O_GW_new, Si and Zn_GW, whose projectors are applied in real space on slabs. Structures were converged on r²SCAN+rVV10's own forces, to 0.03 eV/Å unless a doubt says otherwise, by our optimiser, in which a learned potential only chooses the next point. Each energy is then a single point from a fresh start, with its total moment held at a whole number. Where a closed shell on a slab had orbitals that polarise easily, or a narrow gap, a start with opposed moments was tried too, and a triplet if that won, if the gap was narrow or, in r²SCAN+rVV10, if one atom had filled and empty levels close together. A molecule with a small gap was tried at other total moments. Other methods began from r²SCAN+rVV10's moments, and on a slab kept an open shell's total. The lowest state is given, and that search can miss a lower one. The values in HSE06-D3(BJ), rev-vdW-DF2 and RPBE are such single points on r²SCAN+rVV10's structures, and not those methods' own minima or saddles. RPBE has no dispersion term, so can put a state that dispersion binds, as it does a large adsorbed molecule, far too high. Short launches in RPBE start each run, seed its spins, and print the charges of r²SCAN+rVV10's orbitals, which they then hold still. Their energies and forces, of which VASP can warn, aren't used.", "search": "Paths were searched with the potential PET-MAD (PET-MAD-S 1.6, learned from r²SCAN without spin), with D3(BJ) added. From 22 choices of reacting atoms it relaxed 224 poses with the bonds half made, tried to climb from 32 of them to saddles, and drove the bonds from 20 other starts, and found 45 paths, repeats included. The choices were of these sorts: at an OH bonded to one Ga, with that group's own hydrogen; at an OH bonded to two Zn, with that group's own hydrogen; at an OH bonded to one Ga and one In, with that group's own hydrogen; at an OH bonded to one Ga, with the proton of a neighbour, an OH bonded to one Ga; at an OH bonded to two Zn, with the proton of a neighbour, an OH bonded to one In and one Zn; at an OH bonded to one Ga, with the proton of a neighbour, an OH bonded to two Zn; at an OH bonded to one Ga and one In, with the proton of a neighbour, an OH bonded to one Ga and one In. A second learned potential made 191 further searches for saddles and relaxed 200 poses of the adsorbed gas. The path that is given began as the second potential's proposal. 5 of the lowest paths were then tried in DFT. The record gives one that runs downhill from the gas if there is one, and otherwise the lowest, preferring those without side reactions. Each saddle has a negative curvature in DFT, and was followed down on both sides. A lower path, or another reaction altogether, may exist. Any barrier between the gas and the path's start wasn't searched for in DFT.", "zero_point_terms": "They are harmonic, from the vibrations of 17 atoms at and around the reacting bonds, with all the others held. Each is for r²SCAN+rVV10's own states, and needn't suit a method whose value is between others. None is given for a value whose free molecule isn't wholly among those atoms. DFT's are from central differences of 0.03 Å, which soften the turning of an X–H, so that a free H₂'s or HF's reads up to about 200i cm⁻¹. "}, "known_errors": ["This sort of step missed our check against measurements. Against 4 measured apparent activation energies, of silanes with silica's OH and of water with Al–CH₃, with zero-point terms added, r²SCAN+rVV10 was off by 0.27 eV on average (31% of their mean size), and too low in 2. On the same structures the error was 0.26 eV (30%) in HSE06-D3(BJ), 0.28 eV (33%) in rev-vdW-DF2, 0.48 eV (56%) in RPBE. Of 5 differences over 0.3 eV between those cases, r²SCAN+rVV10 had the right sign in 3, and was off by 0.45 eV (55%) on average. One reference was measured in supercritical CO₂, and one is our slope through two measured rates. No barrier of a metal precursor, or on a nitride, was checked. As a rough test of energies, one molecule's ligand exchanges in r²SCAN+rVV10 released this share of a whole cycle's measured heat, which includes the film's condensation: 72% for Al₂O₃. These checks, and any counts of repeated searches, are from calculations in our DFT code, another code. On our DFT code's structures for 81 cases, VASP's barriers and energies differed from that code's by a mean 0.016 eV in r²SCAN+rVV10 (1.4% of their mean size), by 0.009 eV or less in HSE06-D3(BJ) and RPBE (under 1%), and by 0.031 eV in rev-vdW-DF2 (3%). In the 38 quickest of 64 cases that were repeated whole, r²SCAN+rVV10's values differed by a median 0.013 eV (1%). But three of those searches ended with another path or site, and had values up to fourfold, or 1.5 eV, apart.", "In 97 random steps of this kind, searched with one potential, a second search with twice the tries found a path more than 0.1 eV lower, or one with no barrier, in 16, where barriers averaged 0.9 eV. Three slower ones hadn't ended, and neither search can find a mechanism that wasn't among its routes.", "In our DFT code, a finer k-mesh moved barriers and reaction energies by under 0.01 eV on average (under 1%), and by 0.17 eV at most.", "Energies are electronic ones, extrapolated to no smearing, with no zero-point, thermal or entropy terms and no spin–orbit coupling. They hold for this slab and coverage, and the slab's size wasn't varied for this case."], "reacting_bonds": {"site_and_mechanism": "at an OH bonded to one Ga and one In, with that group's own hydrogen", "bonds_to_form": ["H96–N109", "Si106–O82"], "bonds_to_break": ["O82–H96"], "bonds_free_to_break_or_stay": ["Si106–N109"]}, "outcome": "Two saddles were found on the path. The path's largest rise is from the path's end to the products apart.", "values": [{"quantity": "barrier", "definition": "The energy of saddle 1 less that of the adsorbed complex. It's the path's largest rise from a minimum to a later saddle. The path itself starts 0.38 eV above the latter, and no barrier between those two was calculated.", "eV": {"r²SCAN+rVV10": 0.66, "HSE06-D3(BJ)": 0.68, "rev-vdW-DF2": 0.55, "RPBE": 0.02}, "agreement": "The slab's 3 methods with dispersion span 0.13 eV, or 20% of r²SCAN+rVV10's value.", "zero_point_term_to_add_eV": {"r²SCAN+rVV10": 0.08}}, {"quantity": "saddle's energy from the gas", "definition": "The energy of saddle 1 less that of the reactants apart. It's negative where the saddle lies below the gas's level.", "eV": {"r²SCAN+rVV10": -0.6, "HSE06-D3(BJ)": -0.49, "rev-vdW-DF2": -0.5, "RPBE": 0.99}, "agreement": "The slab's 3 methods with dispersion agree on the sign, and span 0.11 eV, or 18% of r²SCAN+rVV10's value. RPBE, without dispersion, has the opposite sign to r²SCAN+rVV10."}, {"quantity": "reverse barrier", "definition": "The energy of saddle 1 less that of the path's end. It's the largest such rise on the way back from the path's end.", "eV": {"r²SCAN+rVV10": 1.53, "HSE06-D3(BJ)": 1.65, "rev-vdW-DF2": 1.45, "RPBE": 1.29}, "agreement": "The slab's 3 methods with dispersion span 0.20 eV, or 13% of r²SCAN+rVV10's value.", "zero_point_term_to_add_eV": {"r²SCAN+rVV10": 0.01}}, {"quantity": "largest rise", "definition": "Each method's own largest rise from one state to a later one, between the reactants and the products, among the states that it calculated. In r²SCAN+rVV10 it's from the path's end to the products apart.", "eV": {"r²SCAN+rVV10": 0.9, "HSE06-D3(BJ)": 0.88, "rev-vdW-DF2": 0.86, "RPBE": 0.99}, "agreement": "The slab's 3 methods with dispersion span 0.04 eV, or 4% of r²SCAN+rVV10's value.", "zero_point_term_to_add_eV": {"r²SCAN+rVV10": -0.05}}, {"quantity": "adsorption energy", "definition": "The energy of the adsorbed complex less that of the reactants apart. It's negative where the gas binds, before it reacts. Places near the reacting sites were searched, and DFT also began from the lowest pose of a separate search over the whole face.", "eV": {"r²SCAN+rVV10": -1.27, "HSE06-D3(BJ)": -1.17, "rev-vdW-DF2": -1.05, "RPBE": 0.97}, "agreement": "The slab's 3 methods with dispersion agree on the sign, and span 0.22 eV, or 17% of r²SCAN+rVV10's value. RPBE, without dispersion, has the opposite sign to r²SCAN+rVV10."}, {"quantity": "reaction energy", "definition": "The energy of the products apart less that of the reactants apart. It's negative where the step releases energy. The surface after was relaxed from this path's end, and may not be in its lowest form.", "eV": {"r²SCAN+rVV10": -1.23, "HSE06-D3(BJ)": -1.26, "rev-vdW-DF2": -1.08, "RPBE": -0.26}, "agreement": "The slab's 3 methods with dispersion agree on the sign, and span 0.18 eV, or 15% of r²SCAN+rVV10's value. RPBE, without dispersion, has the same sign as r²SCAN+rVV10."}, {"quantity": "reaction energy to the lowest product found", "definition": "The same equation's energy, to the lowest product of a separate search over sites and conformers, which a learned potential proposed and DFT relaxed. No path to that product was calculated. This case's series take this value. Its route or site, before it relaxed: at an OH bonded to one Ga, with the proton of a neighbour, an OH bonded to one Ga. In it O66 is bonded to Si106 and Ga81; O97 is bonded to H102 and Ga83; H102 is bonded to O97; Si106 is bonded to H107, O66, N127 and N118.", "eV": {"r²SCAN+rVV10": -1.51, "HSE06-D3(BJ)": -1.55, "rev-vdW-DF2": -1.33, "RPBE": -0.41}, "agreement": "The slab's 3 methods with dispersion agree on the sign, and span 0.22 eV, or 15% of r²SCAN+rVV10's value. RPBE, without dispersion, has the same sign as r²SCAN+rVV10."}, {"quantity": "reaction energy before anything leaves", "definition": "The energy of the path's end less that of the reactants apart.", "eV": {"r²SCAN+rVV10": -2.13, "HSE06-D3(BJ)": -2.14, "rev-vdW-DF2": -1.94, "RPBE": -0.3}, "agreement": "The slab's 3 methods with dispersion agree on the sign, and span 0.20 eV, or 9% of r²SCAN+rVV10's value. RPBE, without dispersion, has the same sign as r²SCAN+rVV10."}, {"quantity": "desorption energy of what leaves", "definition": "The energy of the products apart less that of the path's end. It includes the surface's relaxation afterwards, and no barrier to it was searched for.", "eV": {"r²SCAN+rVV10": 0.9, "HSE06-D3(BJ)": 0.88, "rev-vdW-DF2": 0.86, "RPBE": 0.04}, "agreement": "The slab's 3 methods with dispersion agree on the sign, and span 0.04 eV, or 4% of r²SCAN+rVV10's value. RPBE, without dispersion, has the same sign as r²SCAN+rVV10.", "zero_point_term_to_add_eV": {"r²SCAN+rVV10": -0.05}}], "notes": ["Where two minima follow each other on the path, the saddle between them wasn't located. They can differ in conformation or in bonding.", "No rate is given, since the barrier or the vibrations that were calculated don't support one.", "HSE06-D3(BJ)'s exact exchange is on VASP's coarser grid (PRECFOCK = Fast). "], "states": {"about": "All of these are r²SCAN+rVV10's, unless a key names another method. An atom's number is its place in the cell, and a bonded neighbour is any atom within about 1.3 times the sum of the covalent radii, which at a saddle can be a mere contact. Energies count from the surface before the step, with any arriving gas far away. An imaginary wavenumber is from DFT's curvature along a direction that the optimiser's model gave, so its size is roughly a lower limit. Stiff vibrations are the harmonic ones above 1300 cm⁻¹, of the atoms around the reacting bonds alone. A slab's gap and edges are those of the whole thin slab at its k-points, surface states and underside included, so they aren't the material's own. Where a molecule has no bound empty level, its LUMO is a state of its box. The dipole is the whole cell's, and is positive where its positive end is on top. Bader's charges are from VASP's smooth valence density, in basins that critic2 found, and in tests lay up to 0.23 e from those of our DFT code (about 6% of Si's, and 10% of H's). ", "in_order": [{"state": "the surface before the step", "is": "a minimum", "lengths_Å": {"O82–H96": 0.96}, "stiff_vibrations_per_cm": [3811], "bonded_neighbours_Å": {"O82": "H96 0.96, Ga84 1.95, In63 2.11", "H96": "O82 0.96"}, "bader_charges_e": {"O82": -1.3, "H96": 0.66}, "gap_eV": {"r²SCAN+rVV10": 1.87, "HSE06-D3(BJ)": 3.0}, "band_edges_from_the_vacuum_eV": {"r²SCAN+rVV10": {"highest_filled": -5.87, "lowest_empty": -4.0}, "HSE06-D3(BJ)": {"highest_filled": -6.69, "lowest_empty": -3.68}}, "dipole_e_Å": -0.35}, {"state": "the arriving gas", "is": "a molecule of SiC₆H₁₉N₃", "lengths_Å": {"Si106–N109": 1.71}, "bonded_neighbours_Å": {"Si106": "H107 1.49, N109 1.71, N127 1.72, N118 1.72", "N109": "C110 1.45, C108 1.45, Si106 1.71"}, "bader_charges_e": {"Si106": 2.98, "N109": -1.55}, "homo_lumo_gap_eV": {"r²SCAN+rVV10": 4.68, "HSE06-D3(BJ)": 5.06}}, {"state": "the adsorbed complex", "is": "a minimum off the path, the lowest that was found with the gas whole, which may lie at another site", "energy_eV": -1.27, "lengths_Å": {"Si106–N109": 1.78, "N127–Ga81": 2.04, "Si106–O66": 1.93}, "bonded_neighbours_Å": {"O66": "H102 0.97, Si106 1.93, Ga81 1.97", "Ga81": "O67 1.85, O79 1.89, O69 1.96, O66 1.97, N127 2.04", "Si106": "H107 1.49, N118 1.77, N109 1.78, N127 1.89, O66 1.93", "N109": "C110 1.44, C108 1.44, Si106 1.78", "N127": "C126 1.47, C128 1.48, Si106 1.89, Ga81 2.04"}, "bader_charges_e": {"O66": -1.4, "Ga81": 1.9, "Si106": 2.99, "N109": -1.49, "N127": -1.44, "sum over the atoms from the gas": 0.2}, "gap_eV": {"r²SCAN+rVV10": 1.06, "HSE06-D3(BJ)": 2.04}, "dipole_e_Å": -0.08, "other_bonds_since_the_reactants": "O66–Si106 and Ga81–N127 formed"}, {"state": "the path's start", "is": "a minimum", "energy_eV": -0.89, "lengths_Å": {"H96–N109": 1.67, "Si106–O82": 3.22, "O82–H96": 1.01, "Si106–N109": 1.75}}, {"state": "intermediate 1", "is": "a minimum", "energy_eV": -1.06, "lengths_Å": {"H96–N109": 1.75, "Si106–O82": 3.63, "O82–H96": 1.0, "Si106–N109": 1.75}}, {"state": "saddle 1", "is": "a saddle", "energy_eV": -0.6, "lengths_Å": {"H96–N109": 1.05, "Si106–O82": 2.88, "O82–H96": 1.78, "Si106–N109": 1.85}, "angles_deg": {"O82–H96–N109": 133, "Si106–N109–H96": 104, "H96–O82–Si106": 54, "N109–Si106–O82": 62}, "bonded_neighbours_Å": {"O82": "Ga84 1.87, In63 2.03", "H96": "N109 1.05", "Si106": "H107 1.47, N118 1.71, N127 1.71, N109 1.85", "N109": "H96 1.05, C110 1.48, C108 1.49, Si106 1.85"}, "bader_charges_e": {"O82": -1.27, "H96": 0.57, "Si106": 2.96, "N109": -1.44}, "gap_eV": {"r²SCAN+rVV10": 1.84, "HSE06-D3(BJ)": 2.97}, "dipole_e_Å": 0.58}, {"state": "intermediate 2", "is": "a minimum", "energy_eV": -1.24, "lengths_Å": {"H96–N109": 1.04, "Si106–O82": 1.7, "O82–H96": 2.28, "Si106–N109": 2.05}, "other_bonds_since_the_reactants": "In63–H107 formed"}, {"state": "saddle 2", "is": "a saddle", "energy_eV": -1.07, "lengths_Å": {"H96–N109": 1.02, "Si106–O82": 1.67, "O82–H96": 2.57, "Si106–N109": 2.68}, "angles_deg": {"O82–H96–N109": 97, "Si106–N109–H96": 93, "H96–O82–Si106": 84, "N109–Si106–O82": 79}, "bonded_neighbours_Å": {"O82": "Si106 1.67, Ga84 1.98, In63 2.20", "H96": "N109 1.02", "Si106": "H107 1.52, O82 1.67, N127 1.71, N118 1.73", "N109": "H96 1.02, C110 1.46, C108 1.46"}, "bader_charges_e": {"O82": -1.47, "H96": 0.5, "Si106": 3.01, "N109": -1.2}, "gap_eV": {"r²SCAN+rVV10": 1.25, "HSE06-D3(BJ)": 2.19}, "dipole_e_Å": -0.07}, {"state": "the path's end", "is": "a minimum", "energy_eV": -2.13, "lengths_Å": {"H96–N109": 1.02, "Si106–O82": 1.65, "O82–H96": 4.51, "Si106–N109": 5.12}, "bonded_neighbours_Å": {"O82": "Si106 1.65, Ga84 1.97, In63 2.13", "H96": "N109 1.02", "Si106": "H107 1.48, O82 1.65, N127 1.69, N118 1.74", "N109": "H96 1.02, C108 1.46, C110 1.46"}, "bader_charges_e": {"O82": -1.47, "H96": 0.44, "Si106": 3.01, "N109": -1.16}, "gap_eV": {"r²SCAN+rVV10": 1.54, "HSE06-D3(BJ)": 2.51}, "dipole_e_Å": -0.22}, {"state": "the surface after the step", "is": "a minimum", "lengths_Å": {"Si106–O82": 1.66}, "stiff_vibrations_per_cm": [2212], "bonded_neighbours_Å": {"O82": "Si106 1.66, Ga84 1.97, In63 2.14", "Si106": "H107 1.48, O82 1.66, N127 1.69, N118 1.74"}, "bader_charges_e": {"O82": -1.47, "Si106": 3.01}, "gap_eV": {"r²SCAN+rVV10": 1.51, "HSE06-D3(BJ)": 2.47}, "band_edges_from_the_vacuum_eV": {"r²SCAN+rVV10": {"highest_filled": -5.34, "lowest_empty": -3.84}, "HSE06-D3(BJ)": {"highest_filled": -6.0, "lowest_empty": -3.53}}, "dipole_e_Å": -0.24}, {"state": "the leaving gas", "is": "a molecule of C₂H₇N", "lengths_Å": {"H96–N109": 1.01}, "bonded_neighbours_Å": {"H96": "N109 1.01", "N109": "H96 1.01, C110 1.45, C108 1.45"}, "bader_charges_e": {"H96": 0.4, "N109": -1.14}, "homo_lumo_gap_eV": {"r²SCAN+rVV10": 5.13, "HSE06-D3(BJ)": 5.61}}]}, "structures": {"about": "Positions in Å of the reacting groups and the atoms that hold them, with the vacuum along +z. The slab is periodic in its plane, so two bonded atoms may be printed a cell apart. The minima and saddles are r²SCAN+rVV10's.", "the path's start": "In63 1.51 2.55 16.13; O82 0.84 4.23 17.13; Ga84 0.19 5.34 15.74; H96 0.74 4.48 18.10; Si106 2.34 4.05 19.97; H107 2.22 2.69 19.38; C108 -0.39 3.81 20.02; N109 0.73 4.71 19.76; C110 0.43 6.06 20.22; H111 -0.61 3.73 21.10; H112 -0.17 2.81 19.64; H113 -1.29 4.17 19.52; H114 1.30 6.71 20.11; H115 0.14 6.06 21.28; H116 -0.38 6.49 19.63; C117 3.14 6.20 18.27; N118 3.43 5.13 19.21; C119 4.85 5.03 19.51; H120 3.47 7.17 18.67; H121 2.08 6.26 18.03; H122 3.69 6.06 17.32; H123 5.45 4.90 18.60; H124 5.04 4.20 20.19; H125 5.21 5.96 19.98; C126 3.30 4.84 22.44; N127 2.87 3.77 21.57; C128 2.90 2.46 22.20; H129 3.27 5.79 21.92; H130 4.34 4.68 22.79; H131 2.66 4.92 23.34; H132 2.23 2.42 23.07; H133 2.58 1.69 21.49; H134 3.91 2.21 22.54", "saddle 1": "In63 1.47 2.56 16.18; O82 1.00 4.26 17.19; Ga84 0.26 5.25 15.80; H96 1.00 5.73 18.18; Si106 2.63 4.73 19.52; H107 2.01 3.39 19.55; C108 0.03 5.52 19.93; N109 1.26 5.91 19.18; C110 1.56 7.35 19.40; H111 0.22 5.58 21.00; H112 -0.23 4.50 19.64; H113 -0.78 6.19 19.64; H114 2.44 7.63 18.83; H115 1.74 7.52 20.46; H116 0.71 7.94 19.06; C117 3.99 6.06 17.42; N118 3.90 4.99 18.42; C119 5.20 4.41 18.79; H120 3.00 6.31 17.03; H121 4.60 5.73 16.57; H122 4.48 6.96 17.81; H123 5.70 4.03 17.90; H124 5.04 3.58 19.48; H125 5.87 5.15 19.25; C126 4.12 6.06 21.45; N127 3.16 5.02 21.12; C128 2.74 4.24 22.27; H129 4.42 6.60 20.55; H130 5.03 5.63 21.91; H131 3.70 6.78 22.17; H132 2.22 4.86 23.01; H133 2.06 3.44 21.96; H134 3.60 3.77 22.76", "saddle 2": "In63 1.54 2.53 16.20; O82 0.90 4.27 17.39; Ga84 0.23 5.30 15.85; H96 0.44 6.59 18.39; Si106 1.88 4.07 18.73; H107 2.25 2.63 18.40; C108 -0.67 5.89 19.87; N109 0.63 6.35 19.37; C110 1.04 7.58 20.04; H111 -0.59 5.60 20.92; H112 -1.00 5.03 19.29; H113 -1.44 6.67 19.78; H114 1.97 7.95 19.62; H115 1.18 7.40 21.11; H116 0.28 8.38 19.94; C117 3.50 6.20 17.84; N118 3.38 4.90 18.46; C119 4.52 4.57 19.32; H120 2.59 6.45 17.29; H121 4.34 6.22 17.13; H122 3.68 7.00 18.58; H123 5.46 4.65 18.75; H124 4.42 3.55 19.70; H125 4.60 5.26 20.17; C126 1.87 4.58 21.48; N127 1.49 3.75 20.36; C128 0.85 2.51 20.75; H129 2.36 5.49 21.12; H130 2.57 4.04 22.13; H131 1.01 4.88 22.09; H132 -0.13 2.68 21.20; H133 0.72 1.86 19.88; H134 1.47 1.97 21.48", "the path's end": "In63 1.50 2.59 16.09; O82 1.02 4.32 17.24; Ga84 0.21 5.36 15.79; H96 4.20 11.59 17.36; Si106 1.81 4.67 18.65; H107 1.81 3.40 19.42; C108 4.18 10.85 19.25; N109 4.87 11.15 18.00; C110 6.00 12.05 18.19; H111 4.85 10.26 19.89; H112 3.28 10.26 19.04; H113 3.88 11.75 19.80; H114 6.45 12.29 17.22; H115 6.75 11.55 18.81; H116 5.72 12.99 18.68; C117 3.84 6.03 17.29; N118 3.47 5.00 18.26; C119 4.44 4.94 19.36; H120 3.07 6.12 16.51; H121 4.80 5.78 16.81; H122 3.98 7.01 17.76; H123 5.45 4.80 18.96; H124 4.19 4.11 20.03; H125 4.44 5.86 19.95; C126 1.48 7.28 19.58; N127 1.08 5.89 19.58; C128 -0.27 5.68 20.08; H129 2.52 7.39 19.26; H130 1.40 7.70 20.59; H131 0.84 7.89 18.91; H132 -1.01 6.22 19.47; H133 -0.52 4.62 20.06; H134 -0.35 6.03 21.12"}, "run_times": ["search for the step's paths with the learned potential PET-MAD and D3(BJ) (134 atoms): 7,178 s on 16 vCPUs (AMD EPYC).", "first guesses at the step's saddles with the learned potential PET-MAD and D3(BJ) (134 atoms): 571 s on 16 vCPUs (AMD EPYC).", "searches for saddles and their ends with a learned potential, and not DFT, 3 runs (134 atoms): 48 to 202 s each on one shared H100.", "turning groups about their bonds, with no energies: 4 s on 4 vCPUs (AMD EPYC).", "relaxations with a learned potential, and not DFT, 2 runs (124 to 134 atoms): 33 to 38 s each on one shared H100.", "checks of the proposed structures with the learned potential PET-MAD and D3(BJ), 2 runs (134 atoms): 106 to 346 s each on 8 vCPUs (AMD EPYC).", "r²SCAN+rVV10 relaxation in VASP, with the learned potential PET-MAD choosing the steps, 11 runs (105 to 134 atoms): 792 to 3,644 s each on 32 vCPUs (AMD EPYC, Intel Xeon).", "r²SCAN+rVV10 single point in VASP, after a rough start in RPBE, 17 runs (105 to 134 atoms): 609 to 1,311 s each on 32 vCPUs (AMD EPYC, Intel Xeon).", "r²SCAN+rVV10 relaxation of a molecule in VASP, with the learned potential PET-MAD choosing the steps, 3 runs (10 to 29 atoms): 133 to 1,168 s each on 8 vCPUs (AMD EPYC).", "r²SCAN+rVV10 single point of a molecule in VASP, after a rough start in RPBE, 3 runs (10 to 29 atoms): 127 to 243 s each on 8 vCPUs (AMD EPYC, Intel Xeon).", "r²SCAN+rVV10 search for saddles and their ends in VASP, with the learned potential PET-MAD choosing the steps, 2 runs (134 atoms): 21,683 to 83,826 s each on 32 vCPUs (AMD EPYC, Intel Xeon).", "search for the lowest product with the learned potential PET-MAD and D3(BJ) (134 atoms): 768 s on 16 vCPUs (AMD EPYC).", "relaxations with the learned potential PET-MAD and D3(BJ) (124 atoms): 173 s on 16 vCPUs (AMD EPYC).", "rev-vdW-DF2 single point in VASP, after a rough start in RPBE, 7 runs (105 to 134 atoms): 685 to 1,116 s each on 16 vCPUs (AMD EPYC, Intel Xeon).", "RPBE single point in VASP, after a rough start in RPBE, 7 runs (105 to 134 atoms): 434 to 575 s each on 16 vCPUs (AMD EPYC, Intel Xeon).", "HSE06-D3(BJ) single point in VASP, after a rough start in RPBE, 7 runs (105 to 134 atoms): 1,238 to 2,630 s each on 32 vCPUs (AMD EPYC, Intel Xeon).", "rev-vdW-DF2 single point of a molecule in VASP, after a rough start in RPBE, 2 runs (10 to 29 atoms): 59 to 4,608 s each on 8 vCPUs (AMD EPYC).", "RPBE single point of a molecule in VASP, after a rough start in RPBE, 2 runs (10 to 29 atoms): 37 to 1,524 s each on 8 vCPUs (AMD EPYC).", "HSE06-D3(BJ) single point of a molecule in VASP, after a rough start in RPBE, 2 runs (10 to 29 atoms): 42 to 166 s each on 8 vCPUs (AMD EPYC, Intel Xeon).", "r²SCAN+rVV10 force constants by finite differences in VASP, 6 runs (105 to 134 atoms): 5,288 to 33,502 s each on 32 vCPUs (AMD EPYC, Intel Xeon).", "r²SCAN+rVV10 force constants by finite differences in VASP, 2 runs (10 to 29 atoms): 1,768 to 8,255 s each on 8 vCPUs (AMD EPYC, Intel Xeon)."]}